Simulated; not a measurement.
{"formula": "TiIrTe4", "space_group": "P2/m", "property": "plasma frequency and Fermi velocity", "method": {"name": "r²SCAN+rVV10", "program": "The DFT code and BoltzTraP2 26.3.1", "known_error": "In our tests on 28 metals, its plasma frequencies missed the measured ones by 13% in the median and were mostly too high, most of all in the magnets Fe and FeSn, at 1.7 and 2.6 times the measured."}, "notes": ["BoltzTraP2 interpolated the bands from 918 irreducible k-points. The sums over the Fermi surface are at 300 K, without spin–orbit coupling. The plasma frequency is Drude's, unscreened. All electrons are taken to have one mean free path λ, which isn't calculated. Correlations that make electrons heavier are left out."], "values": {"plasma_frequency_eV": 2.52, "rms_fermi_velocity_1e5_m_per_s": 3.65, "resistivity_times_mean_free_path_1e-16_ohm_m2": 30.6, "lowest_plasma_frequency_eV": 1.22, "highest_plasma_frequency_eV": 3.71, "resistivity_times_mean_free_path_along_best_axis_1e-16_ohm_m2": 16.2, "resistivity_times_mean_free_path_along_worst_axis_1e-16_ohm_m2": 92.7}, "structure": {"cell": {"a": 6.243, "b": 3.827, "c": 6.732, "beta": 92.06}, "sites": [["Ti", "1a", 0, 0, 0], ["Ir", "1e", 0.5, 0.5, 0], ["Te", "2m", 0.3424, 0, 0.7587], ["Te", "2n", 0.1748, 0.5, 0.2544]], "relaxed_in": "r²SCAN+rVV10", "starting_structure": "a calculated one from the Alexandria database"}, "ground_state": {"method": "r²SCAN+rVV10", "program": "dft", "energy_above_hull_meV_per_atom": 98, "magnetic_order": "none"}, "notes_on_the_results": {"notes": ["The plasma frequency is 3.71 eV along b, 1.96 at 7° from a and 1.22 at 7° from the normal to the ab plane, with a root mean square of 2.52. On their own k-mesh, these sums have 0.49 states per eV and atom at the Fermi level.", "The resistivity times λ is 16.2 × 10⁻¹⁶ Ω m² along b, 39.2 at 7° from a and 92.7 at 7° from the normal to the ab plane, with a harmonic mean of 30.6."]}, "run_times": {"this_property": ["r²SCAN+rVV10 single point with band energies, 5 runs (6 atoms, 280 k-points): from 8 s (bands at 360 k-points) to 15 s (bands at 918 k-points) on 16 vCPUs (AMD EPYC), summing to 53 s.", "BoltzTraP2, band interpolation and Boltzmann transport, 3 runs (6 atoms, 4 bands): from 4 s (130 irreducible k-points) to 7 s (918 irreducible k-points) on 4 vCPUs (AMD EPYC), summing to 16 s.", "Together these used 15 vCPU-minutes."]}}